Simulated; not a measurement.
{"series": "exchange with a surface group, as the site's atoms change (reaction: P(SiH₃)₃(g) + Cl* → P(SiH₃)₂* + SiH₃Cl(g); crystal: Si; face: (001)-2×1; cover of the other sites: Cl)", "what_changes": "the site's atoms", "about": "These values are gathered from the members' own records, and the series may have further members that aren't given here. A pair of members is compared in the methods that have both. The methods disagree on it if two put it in opposite orders, each by more than any stated margin, and it's otherwise too close to tell if one is within that margin. Signs are counted likewise. A percentage is null where the mean size is within the margin. Agreement between methods doesn't show that they're right.", "quantities": [{"quantity": "the barrier from the lowest earlier minimum on the surface to the saddle, in eV", "methods_and_checks": ["Plane-wave PAW DFT on slabs in the DFT code, with no zero-point terms. A learned potential proposed the structures, r²SCAN+rVV10 converged them, and any other method is a single point on those. This sort of step hasn't been checked against measurements. Where 17 of our saddles' energies from the gas were set against experiments, mostly for small molecules on silicon and metals, r²SCAN+rVV10 was off by 0.38 eV on average (70% of their mean size), and too low in 16. On the same structures the error was 0.30 eV (55%) in rev-vdW-DF2, 0.28 eV (51%) in RPBE. RPBE has no dispersion term, so can put a state that dispersion binds, as it does a large adsorbed molecule, far too high. The methods' agreement is therefore also counted without it. A value “on a cluster” is a hybrid's on the slab, corrected to the named method on a cluster that is cut from it, and so isn't independent of that hybrid's."], "members": [{"member": "at a surface Ge atom next to Ge", "note": "Its own record lists a doubt.", "r²SCAN+rVV10": 0.97, "CCSD(T) on a cluster": 0.87, "HSE06-D3(BJ)": 0.79, "rev-vdW-DF2": 0.91, "RPBE": 2.3, "ωB97M-V": 0.84}, {"member": "at a surface Ge atom next to Si", "note": "Its own record lists a doubt.", "r²SCAN+rVV10": 0.99, "CCSD(T) on a cluster": 0.89, "HSE06-D3(BJ)": 0.8, "rev-vdW-DF2": 0.93, "RPBE": 2.34, "ωB97M-V": 0.86}], "agreement": {"margin": 0.03, "all methods but CCSD(T) on a cluster and RPBE": {"on_each_member's_sign": {"agree": 2, "disagree": 0}, "on_each_pair's_order": {"agree": 0, "disagree": 0, "too_close_to_tell": 1}}, "all methods": {"on_each_member's_sign": {"agree": 2, "disagree": 0}, "on_each_pair's_order": {"agree": 0, "disagree": 0, "too_close_to_tell": 1}}, "HSE06-D3(BJ) against r²SCAN+rVV10": {"on_each_member's_sign": {"agree": 2, "disagree": 0}, "on_each_pair's_order": {"agree": 0, "disagree": 0, "too_close_to_tell": 1}, "mean_difference": -0.185, "mean_absolute_difference_as_percent_of_the_mean_size": 18.9, "mean_absolute_difference_in_changes_between_members_as_percent_of_their_mean_size": null}, "rev-vdW-DF2 against r²SCAN+rVV10": {"on_each_member's_sign": {"agree": 2, "disagree": 0}, "on_each_pair's_order": {"agree": 0, "disagree": 0, "too_close_to_tell": 1}, "mean_difference": -0.06, "mean_absolute_difference_as_percent_of_the_mean_size": 6.1, "mean_absolute_difference_in_changes_between_members_as_percent_of_their_mean_size": null}, "ωB97M-V against r²SCAN+rVV10": {"on_each_member's_sign": {"agree": 2, "disagree": 0}, "on_each_pair's_order": {"agree": 0, "disagree": 0, "too_close_to_tell": 1}, "mean_difference": -0.13, "mean_absolute_difference_as_percent_of_the_mean_size": 13.3, "mean_absolute_difference_in_changes_between_members_as_percent_of_their_mean_size": null}, "CCSD(T) on a cluster against r²SCAN+rVV10": {"on_each_member's_sign": {"agree": 2, "disagree": 0}, "on_each_pair's_order": {"agree": 0, "disagree": 0, "too_close_to_tell": 1}, "mean_difference": -0.1, "mean_absolute_difference_as_percent_of_the_mean_size": 10.2, "mean_absolute_difference_in_changes_between_members_as_percent_of_their_mean_size": null}, "RPBE against r²SCAN+rVV10": {"on_each_member's_sign": {"agree": 2, "disagree": 0}, "on_each_pair's_order": {"agree": 0, "disagree": 0, "too_close_to_tell": 1}, "mean_difference": 1.34, "mean_absolute_difference_as_percent_of_the_mean_size": 136.7, "mean_absolute_difference_in_changes_between_members_as_percent_of_their_mean_size": null}}}, {"quantity": "the largest rise on the whole way from the reactants to the products, any desorption included, in eV", "methods_and_checks": ["Plane-wave PAW DFT on slabs in the DFT code, with no zero-point terms. A learned potential proposed the structures, r²SCAN+rVV10 converged them, and any other method is a single point on those. This sort of step hasn't been checked against measurements. Where 17 of our saddles' energies from the gas were set against experiments, mostly for small molecules on silicon and metals, r²SCAN+rVV10 was off by 0.38 eV on average (70% of their mean size), and too low in 16. On the same structures the error was 0.30 eV (55%) in rev-vdW-DF2, 0.28 eV (51%) in RPBE. RPBE has no dispersion term, so can put a state that dispersion binds, as it does a large adsorbed molecule, far too high. The methods' agreement is therefore also counted without it. A value “on a cluster” is a hybrid's on the slab, corrected to the named method on a cluster that is cut from it, and so isn't independent of that hybrid's."], "members": [{"member": "at a surface Ge atom next to Ge", "note": "Its own record lists a doubt.", "r²SCAN+rVV10": 0.97, "CCSD(T) on a cluster": 0.87, "HSE06-D3(BJ)": 0.79, "rev-vdW-DF2": 0.91, "RPBE": 2.53, "ωB97M-V": 0.84}, {"member": "at a surface Ge atom next to Si", "note": "Its own record lists a doubt.", "r²SCAN+rVV10": 0.99, "CCSD(T) on a cluster": 0.89, "HSE06-D3(BJ)": 0.8, "rev-vdW-DF2": 0.93, "RPBE": 2.56, "ωB97M-V": 0.86}], "agreement": {"margin": 0.03, "all methods but CCSD(T) on a cluster and RPBE": {"on_each_member's_sign": {"agree": 2, "disagree": 0}, "on_each_pair's_order": {"agree": 0, "disagree": 0, "too_close_to_tell": 1}}, "all methods": {"on_each_member's_sign": {"agree": 2, "disagree": 0}, "on_each_pair's_order": {"agree": 0, "disagree": 0, "too_close_to_tell": 1}}, "HSE06-D3(BJ) against r²SCAN+rVV10": {"on_each_member's_sign": {"agree": 2, "disagree": 0}, "on_each_pair's_order": {"agree": 0, "disagree": 0, "too_close_to_tell": 1}, "mean_difference": -0.185, "mean_absolute_difference_as_percent_of_the_mean_size": 18.9, "mean_absolute_difference_in_changes_between_members_as_percent_of_their_mean_size": null}, "rev-vdW-DF2 against r²SCAN+rVV10": {"on_each_member's_sign": {"agree": 2, "disagree": 0}, "on_each_pair's_order": {"agree": 0, "disagree": 0, "too_close_to_tell": 1}, "mean_difference": -0.06, "mean_absolute_difference_as_percent_of_the_mean_size": 6.1, "mean_absolute_difference_in_changes_between_members_as_percent_of_their_mean_size": null}, "ωB97M-V against r²SCAN+rVV10": {"on_each_member's_sign": {"agree": 2, "disagree": 0}, "on_each_pair's_order": {"agree": 0, "disagree": 0, "too_close_to_tell": 1}, "mean_difference": -0.13, "mean_absolute_difference_as_percent_of_the_mean_size": 13.3, "mean_absolute_difference_in_changes_between_members_as_percent_of_their_mean_size": null}, "CCSD(T) on a cluster against r²SCAN+rVV10": {"on_each_member's_sign": {"agree": 2, "disagree": 0}, "on_each_pair's_order": {"agree": 0, "disagree": 0, "too_close_to_tell": 1}, "mean_difference": -0.1, "mean_absolute_difference_as_percent_of_the_mean_size": 10.2, "mean_absolute_difference_in_changes_between_members_as_percent_of_their_mean_size": null}, "RPBE against r²SCAN+rVV10": {"on_each_member's_sign": {"agree": 2, "disagree": 0}, "on_each_pair's_order": {"agree": 0, "disagree": 0, "too_close_to_tell": 1}, "mean_difference": 1.56, "mean_absolute_difference_as_percent_of_the_mean_size": 159.7, "mean_absolute_difference_in_changes_between_members_as_percent_of_their_mean_size": null}}}, {"quantity": "the saddle's energy from the gas, in eV", "methods_and_checks": ["Plane-wave PAW DFT on slabs in the DFT code, with no zero-point terms. A learned potential proposed the structures, r²SCAN+rVV10 converged them, and any other method is a single point on those. This sort of step hasn't been checked against measurements. Where 17 of our saddles' energies from the gas were set against experiments, mostly for small molecules on silicon and metals, r²SCAN+rVV10 was off by 0.38 eV on average (70% of their mean size), and too low in 16. On the same structures the error was 0.30 eV (55%) in rev-vdW-DF2, 0.28 eV (51%) in RPBE. RPBE has no dispersion term, so can put a state that dispersion binds, as it does a large adsorbed molecule, far too high. The methods' agreement is therefore also counted without it. A value “on a cluster” is a hybrid's on the slab, corrected to the named method on a cluster that is cut from it, and so isn't independent of that hybrid's."], "members": [{"member": "at a surface Ge atom next to Ge", "note": "Its own record lists a doubt.", "r²SCAN+rVV10": 0.66, "CCSD(T) on a cluster": 0.48, "HSE06-D3(BJ)": 0.35, "rev-vdW-DF2": 0.59, "RPBE": 2.53, "ωB97M-V": 0.45}, {"member": "at a surface Ge atom next to Si", "note": "Its own record lists a doubt.", "r²SCAN+rVV10": 0.68, "CCSD(T) on a cluster": 0.5, "HSE06-D3(BJ)": 0.36, "rev-vdW-DF2": 0.61, "RPBE": 2.56, "ωB97M-V": 0.47}], "agreement": {"margin": 0.03, "all methods but CCSD(T) on a cluster and RPBE": {"on_each_member's_sign": {"agree": 2, "disagree": 0}, "on_each_pair's_order": {"agree": 0, "disagree": 0, "too_close_to_tell": 1}}, "all methods": {"on_each_member's_sign": {"agree": 2, "disagree": 0}, "on_each_pair's_order": {"agree": 0, "disagree": 0, "too_close_to_tell": 1}}, "HSE06-D3(BJ) against r²SCAN+rVV10": {"on_each_member's_sign": {"agree": 2, "disagree": 0}, "on_each_pair's_order": {"agree": 0, "disagree": 0, "too_close_to_tell": 1}, "mean_difference": -0.315, "mean_absolute_difference_as_percent_of_the_mean_size": 47.0, "mean_absolute_difference_in_changes_between_members_as_percent_of_their_mean_size": null}, "rev-vdW-DF2 against r²SCAN+rVV10": {"on_each_member's_sign": {"agree": 2, "disagree": 0}, "on_each_pair's_order": {"agree": 0, "disagree": 0, "too_close_to_tell": 1}, "mean_difference": -0.07, "mean_absolute_difference_as_percent_of_the_mean_size": 10.4, "mean_absolute_difference_in_changes_between_members_as_percent_of_their_mean_size": null}, "ωB97M-V against r²SCAN+rVV10": {"on_each_member's_sign": {"agree": 2, "disagree": 0}, "on_each_pair's_order": {"agree": 0, "disagree": 0, "too_close_to_tell": 1}, "mean_difference": -0.21, "mean_absolute_difference_as_percent_of_the_mean_size": 31.3, "mean_absolute_difference_in_changes_between_members_as_percent_of_their_mean_size": null}, "CCSD(T) on a cluster against r²SCAN+rVV10": {"on_each_member's_sign": {"agree": 2, "disagree": 0}, "on_each_pair's_order": {"agree": 0, "disagree": 0, "too_close_to_tell": 1}, "mean_difference": -0.18, "mean_absolute_difference_as_percent_of_the_mean_size": 26.9, "mean_absolute_difference_in_changes_between_members_as_percent_of_their_mean_size": null}, "RPBE against r²SCAN+rVV10": {"on_each_member's_sign": {"agree": 2, "disagree": 0}, "on_each_pair's_order": {"agree": 0, "disagree": 0, "too_close_to_tell": 1}, "mean_difference": 1.87, "mean_absolute_difference_as_percent_of_the_mean_size": 279.9, "mean_absolute_difference_in_changes_between_members_as_percent_of_their_mean_size": null}}}, {"quantity": "the adsorption energy, in eV", "methods_and_checks": ["Plane-wave PAW DFT on slabs in the DFT code, with no zero-point terms. A learned potential proposed the structures, r²SCAN+rVV10 converged them, and any other method is a single point on those. This sort of step hasn't been checked against measurements. Where 17 of our saddles' energies from the gas were set against experiments, mostly for small molecules on silicon and metals, r²SCAN+rVV10 was off by 0.38 eV on average (70% of their mean size), and too low in 16. On the same structures the error was 0.30 eV (55%) in rev-vdW-DF2, 0.28 eV (51%) in RPBE. RPBE has no dispersion term, so can put a state that dispersion binds, as it does a large adsorbed molecule, far too high. The methods' agreement is therefore also counted without it. A value “on a cluster” is a hybrid's on the slab, corrected to the named method on a cluster that is cut from it, and so isn't independent of that hybrid's."], "members": [{"member": "at a surface Ge atom next to Ge", "note": "Its own record lists a doubt.", "r²SCAN+rVV10": -0.31, "CCSD(T) on a cluster": -0.39, "HSE06-D3(BJ)": -0.44, "rev-vdW-DF2": -0.32, "RPBE": 0.23, "ωB97M-V": -0.39}, {"member": "at a surface Ge atom next to Si", "note": "Its own record lists a doubt.", "r²SCAN+rVV10": -0.31, "CCSD(T) on a cluster": -0.39, "HSE06-D3(BJ)": -0.44, "rev-vdW-DF2": -0.32, "RPBE": 0.22, "ωB97M-V": -0.39}], "agreement": {"margin": 0.03, "all methods but CCSD(T) on a cluster and RPBE": {"on_each_member's_sign": {"agree": 2, "disagree": 0}, "on_each_pair's_order": {"agree": 0, "disagree": 0, "too_close_to_tell": 1}}, "all methods": {"on_each_member's_sign": {"agree": 0, "disagree": 2}, "on_each_pair's_order": {"agree": 0, "disagree": 0, "too_close_to_tell": 1}}, "HSE06-D3(BJ) against r²SCAN+rVV10": {"on_each_member's_sign": {"agree": 2, "disagree": 0}, "on_each_pair's_order": {"agree": 0, "disagree": 0, "too_close_to_tell": 1}, "mean_difference": -0.13, "mean_absolute_difference_as_percent_of_the_mean_size": 41.9, "mean_absolute_difference_in_changes_between_members_as_percent_of_their_mean_size": null}, "rev-vdW-DF2 against r²SCAN+rVV10": {"on_each_member's_sign": {"agree": 2, "disagree": 0}, "on_each_pair's_order": {"agree": 0, "disagree": 0, "too_close_to_tell": 1}, "mean_difference": -0.01, "mean_absolute_difference_as_percent_of_the_mean_size": 3.2, "mean_absolute_difference_in_changes_between_members_as_percent_of_their_mean_size": null}, "ωB97M-V against r²SCAN+rVV10": {"on_each_member's_sign": {"agree": 2, "disagree": 0}, "on_each_pair's_order": {"agree": 0, "disagree": 0, "too_close_to_tell": 1}, "mean_difference": -0.08, "mean_absolute_difference_as_percent_of_the_mean_size": 25.8, "mean_absolute_difference_in_changes_between_members_as_percent_of_their_mean_size": null}, "CCSD(T) on a cluster against r²SCAN+rVV10": {"on_each_member's_sign": {"agree": 2, "disagree": 0}, "on_each_pair's_order": {"agree": 0, "disagree": 0, "too_close_to_tell": 1}, "mean_difference": -0.08, "mean_absolute_difference_as_percent_of_the_mean_size": 25.8, "mean_absolute_difference_in_changes_between_members_as_percent_of_their_mean_size": null}, "RPBE against r²SCAN+rVV10": {"on_each_member's_sign": {"agree": 0, "disagree": 2}, "on_each_pair's_order": {"agree": 0, "disagree": 0, "too_close_to_tell": 1}, "mean_difference": 0.535, "mean_absolute_difference_as_percent_of_the_mean_size": 172.6, "mean_absolute_difference_in_changes_between_members_as_percent_of_their_mean_size": null}}}, {"quantity": "the reaction energy, in eV", "methods_and_checks": ["Plane-wave PAW DFT on slabs in the DFT code, with no zero-point terms. A learned potential proposed the structures, r²SCAN+rVV10 converged them, and any other method is a single point on those. This sort of step hasn't been checked against measurements. Where 17 of our saddles' energies from the gas were set against experiments, mostly for small molecules on silicon and metals, r²SCAN+rVV10 was off by 0.38 eV on average (70% of their mean size), and too low in 16. On the same structures the error was 0.30 eV (55%) in rev-vdW-DF2, 0.28 eV (51%) in RPBE. RPBE has no dispersion term, so can put a state that dispersion binds, as it does a large adsorbed molecule, far too high. The methods' agreement is therefore also counted without it. A value “on a cluster” is a hybrid's on the slab, corrected to the named method on a cluster that is cut from it, and so isn't independent of that hybrid's."], "members": [{"member": "at a surface Ge atom next to Ge", "note": "Its own record lists a doubt.", "r²SCAN+rVV10": -0.31, "CCSD(T) on a cluster": -0.51, "HSE06-D3(BJ)": -0.47, "rev-vdW-DF2": -0.33, "RPBE": 0.4, "ωB97M-V": -0.46}, {"member": "at a surface Ge atom next to Si", "note": "Its own record lists a doubt.", "r²SCAN+rVV10": -0.27, "CCSD(T) on a cluster": -0.48, "HSE06-D3(BJ)": -0.43, "rev-vdW-DF2": -0.29, "RPBE": 0.43, "ωB97M-V": -0.42}], "agreement": {"margin": 0.03, "all methods but CCSD(T) on a cluster and RPBE": {"on_each_member's_sign": {"agree": 2, "disagree": 0}, "on_each_pair's_order": {"agree": 1, "disagree": 0}}, "all methods": {"on_each_member's_sign": {"agree": 0, "disagree": 2}, "on_each_pair's_order": {"agree": 0, "disagree": 0, "too_close_to_tell": 1}}, "HSE06-D3(BJ) against r²SCAN+rVV10": {"on_each_member's_sign": {"agree": 2, "disagree": 0}, "on_each_pair's_order": {"agree": 1, "disagree": 0}, "mean_difference": -0.16, "mean_absolute_difference_as_percent_of_the_mean_size": 55.2, "mean_absolute_difference_in_changes_between_members_as_percent_of_their_mean_size": 0.0}, "rev-vdW-DF2 against r²SCAN+rVV10": {"on_each_member's_sign": {"agree": 2, "disagree": 0}, "on_each_pair's_order": {"agree": 1, "disagree": 0}, "mean_difference": -0.02, "mean_absolute_difference_as_percent_of_the_mean_size": 6.9, "mean_absolute_difference_in_changes_between_members_as_percent_of_their_mean_size": 0.0}, "ωB97M-V against r²SCAN+rVV10": {"on_each_member's_sign": {"agree": 2, "disagree": 0}, "on_each_pair's_order": {"agree": 1, "disagree": 0}, "mean_difference": -0.15, "mean_absolute_difference_as_percent_of_the_mean_size": 51.7, "mean_absolute_difference_in_changes_between_members_as_percent_of_their_mean_size": 0.0}, "CCSD(T) on a cluster against r²SCAN+rVV10": {"on_each_member's_sign": {"agree": 2, "disagree": 0}, "on_each_pair's_order": {"agree": 0, "disagree": 0, "too_close_to_tell": 1}, "mean_difference": -0.205, "mean_absolute_difference_as_percent_of_the_mean_size": 70.7, "mean_absolute_difference_in_changes_between_members_as_percent_of_their_mean_size": 25.0}, "RPBE against r²SCAN+rVV10": {"on_each_member's_sign": {"agree": 0, "disagree": 2}, "on_each_pair's_order": {"agree": 0, "disagree": 0, "too_close_to_tell": 1}, "mean_difference": 0.705, "mean_absolute_difference_as_percent_of_the_mean_size": 243.1, "mean_absolute_difference_in_changes_between_members_as_percent_of_their_mean_size": 25.0}}}]}